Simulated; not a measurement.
{"material": "amorphous SiO₂/largely crystalline HfO₂ with an oxide layer of 75% Ba and 25% Lu", "family": "dipole layers between amorphous silica and largely crystalline hafnia", "design": {"dopant": "Ba", "codopant": "Lu", "share": 25}, "added_cations_1e14_per_cm2": {"Ba": 5.44, "Lu": 1.81}, "method": "Learned potentials made this structure. NEP89 quenched the two films, and PET-MAD relaxed them, and then, with every mass set to 25 u, melted the middle of the stack at 5000 K, held it at 3200 K for 4.5 ps, cooled it to 1400 K in 9 ps and then to 100 K, and relaxed it. r²SCAN at 500 eV (PAW, Γ point, dipole correction) then relaxed it for up to 12 steps, towards 0.12 eV/Å. Atoms tagged 0 stayed where the potentials put them, and those tagged 2 moved as one body. The undoped stacks' and crystalline oxides' values were calculated beforehand in the DFT code, with the same PAW files. A threshold shift is the vacuum step of a blank, which is the same stack with a layer of HfO₂, less this stack's.", "check_against_measurements": "This method missed its check: for six elements, differences between mean shifts were 0.32 V off, where 0.25 was allowed and predicting no change gives 0.44. That supports a large change's direction, and not its size. The other quantities are unchecked. No measured shift was compared for Ba. No measured shift was compared for Lu.", "limits": "There is no silicon channel, gate metal or fixed charge, and the layer was put at the interface by hand. The potentials have no explicit long-range electrostatics. PET-MAD's energies favour large dipoles more than r²SCAN's do, so it probably exaggerates differences between layers. The slab's free faces can set its gap. The melt's height is fixed by an assumed volume for each oxide, which the added thickness mostly repeats.", "note": "This is one small glass. Its step scatters from glass to glass by 0.6 to 1.2 V, depending on the layer, so only the mean of many is a prediction. A state's shares are as the DFT code divides it among the atoms, and another division would give other shares.", "zero_of_the_shifts": "The blank only adds HfO₂ to HfO₂, which should shift nothing, yet its vacuum step lies 0.26 ± 0.05 V from that of the stack with no layer, for an unknown cause. So the zero of these shifts is unsure by about that much, and those from the blank were mostly more negative than the measured ones.", "threshold_shift_of_all_cells_V": {"mean": -1.091, "standard_error": 0.083, "cells": 128, "mean_from_the_stack_with_no_layer": -0.827}, "r2SCAN": {"vacuum_step_hafnia_less_silica_eV": -2.538, "slab_gap_eV": 2.842, "highest_filled_state_shares": {"Si": 0.04, "O": 0.93, "Hf": 0.0, "Ba": 0.02, "Lu": 0.0}, "lowest_empty_state_shares": {"Si": 0.0, "O": 0.39, "Hf": 0.61, "Ba": 0.0, "Lu": 0.0}, "threshold_shift_V": 1.029, "largest_force_left_eV_per_angstrom": 0.083, "dopants": {"Ba": {"effective_coordination_number": 4.81, "oxygen_bond_angstrom": 2.65, "share_of_its_oxygens_on_Si": 0.65, "share_of_its_oxygens_on_Hf": 0.42}, "Lu": {"effective_coordination_number": 5.88, "oxygen_bond_angstrom": 2.231, "share_of_its_oxygens_on_Si": 0.46, "share_of_its_oxygens_on_Hf": 0.69}}, "Si_O_Si_bridges": 41, "oxygens_on_one_Si": 14, "O_O_bonds": 0}, "structure_from_the_learned_potentials": {"cell_angstrom": [10.5, 10.5, 30.0], "elements": "Si O O O O O O Si O Si O O Si O Si Si O O O O O O O Si O Si Si Si O Si O O Si O Si O O O Si Si O O O O O O Si Si O O O O O O Si Si O O O O O Si Si O O O O Si O Si O Si O Hf Hf O Hf Hf Hf O O Hf Hf O O Hf Hf O Hf O O O O O O O Hf O Hf Hf O O O Hf O O O O O O Hf O O Hf O O O Hf O O O Hf O O O Hf O Hf O O O O O O O Hf Hf O Hf Hf O O O O Ba Ba O O Ba O O O O O Ba Ba O Lu O Ba Lu", "tags": "00010101010100010110011010101001110000010110100111100011001011001011111012222121222122121121212221111221221122111111122222211221112121211221211111111111111111111", "positions_angstrom": [[4.192, 7.309, 6.493], [10.113, 2.678, 7.169], [5.676, 0.878, 5.371], [4.333, 4.718, 12.381], [7.445, 2.252, 6.877], [8.121, 9.05, 17.069], [2.158, 2.069, 6.648], [5.732, 9.791, 11.084], [2.629, 6.923, 6.266], [9.787, 6.104, 14.243], [1.363, 6.406, 8.594], [0.822, 3.091, 17.113], [7.486, 5.762, 8.828], [6.693, 7.176, 8.715], [5.198, 10.013, 6.19], [8.161, 1.809, 12.446], [8.448, 8.192, 6.627], [7.789, 5.392, 10.414], [0.499, 7.359, 10.872], [10.499, 6.681, 6.226], [5.989, 3.708, 5.504], [3.229, 2.797, 10.984], [2.332, 5.36, 10.669], [3.377, 1.341, 7.444], [0.275, 8.676, 16.556], [1.363, 6.176, 6.966], [9.613, 9.739, 17.048], [5.959, 2.256, 6.254], [4.959, 8.67, 10.215], [1.162, 3.162, 7.33], [6.44, 9.789, 7.212], [8.393, 3.252, 11.683], [0.931, 6.044, 10.132], [8.62, 0.622, 11.418], [8.837, 1.728, 7.474], [5.156, 6.067, 6.134], [8.263, 9.516, 9.03], [6.666, 4.734, 7.874], [5.213, 7.354, 9.332], [9.049, 4.689, 11.303], [4.788, 8.552, 5.587], [4.087, 2.161, 13.435], [4.877, 6.092, 10.274], [4.737, 2.256, 7.354], [6.559, 1.547, 12.923], [1.644, 3.34, 8.885], [6.424, 5.077, 6.28], [5.069, 0.877, 13.188], [5.06, 10.367, 14.47], [1.546, 6.358, 18.248], [8.942, 1.8, 13.82], [8.926, 6.031, 8.144], [8.643, 1.626, 9.082], [3.774, 10.405, 6.86], [3.378, 3.324, 12.497], [8.025, 0.388, 9.924], [4.245, 7.67, 8.091], [7.83, 5.786, 5.779], [6.738, 9.109, 12.091], [1.404, 4.589, 6.643], [9.374, 5.486, 12.718], [0.994, 8.517, 15.024], [8.938, 6.659, 6.634], [8.978, 0.225, 6.862], [1.396, 9.86, 14.287], [2.813, 1.052, 8.941], [10.335, 4.804, 10.356], [2.082, 2.144, 9.98], [1.066, 1.354, 10.888], [3.663, 5.883, 11.35], [6.408, 0.417, 10.108], [8.029, 9.513, 7.42], [1.059, 1.41, 20.084], [9.495, 1.544, 24.202], [4.247, 9.378, 23.101], [0.748, 7.939, 24.625], [5.996, 1.543, 24.202], [1.537, 4.955, 16.854], [9.495, 6.794, 24.201], [4.321, 9.511, 21.003], [2.497, 8.261, 22.808], [7.744, 9.381, 23.104], [2.496, 6.791, 24.198], [4.177, 4.476, 21.014], [0.742, 5.498, 24.567], [0.746, 4.127, 23.099], [9.605, 5.671, 20.526], [7.741, 5.5, 24.574], [2.561, 0.088, 20.519], [0.867, 6.74, 20.751], [7.747, 2.693, 24.628], [0.682, 9.557, 21.001], [5.996, 3.013, 22.813], [9.781, 9.806, 18.736], [7.747, 7.942, 24.629], [4.245, 7.939, 24.627], [7.744, 4.13, 23.102], [6.046, 9.984, 18.871], [4.464, 8.601, 18.72], [5.766, 0.556, 20.538], [7.876, 9.884, 20.802], [2.496, 3.011, 22.807], [4.244, 2.69, 24.626], [4.229, 8.721, 15.553], [7.741, 0.251, 24.577], [9.484, 0.292, 22.617], [0.048, 7.574, 14.07], [4.971, 7.62, 17.104], [0.748, 2.689, 24.626], [2.491, 0.287, 22.616], [7.646, 3.429, 18.978], [2.522, 9.21, 19.1], [4.005, 9.902, 17.103], [0.487, 3.075, 19.087], [9.708, 0.626, 16.35], [3.923, 6.797, 19.85], [3.994, 1.351, 19.966], [0.746, 9.377, 23.1], [9.494, 8.265, 22.813], [5.991, 0.29, 22.617], [0.742, 0.248, 24.569], [4.246, 4.128, 23.1], [2.492, 5.536, 22.615], [6.007, 4.717, 18.82], [9.11, 7.312, 19.478], [5.996, 6.791, 24.201], [5.99, 5.54, 22.615], [7.732, 8.73, 19.062], [6.613, 2.208, 20.1], [0.632, 4.206, 20.906], [4.246, 0.248, 24.572], [8.349, 6.268, 14.903], [5.997, 8.264, 22.813], [9.181, 2.017, 19.447], [9.483, 5.54, 22.616], [5.688, 5.724, 20.448], [9.723, 0.424, 20.507], [9.495, 3.015, 22.813], [2.496, 1.542, 24.199], [2.453, 5.502, 20.303], [4.245, 5.497, 24.571], [9.49, 4.523, 18.832], [7.715, 4.771, 20.872], [2.335, 4.034, 18.893], [7.325, 1.008, 15.64], [6.425, 5.71, 16.392], [3.362, 7.099, 12.336], [7.014, 2.959, 17.196], [6.749, 6.82, 12.734], [3.296, 4.764, 16.083], [4.519, 0.078, 11.883], [2.189, 3.921, 13.38], [0.428, 5.311, 15.147], [2.406, 7.7, 15.332], [4.309, 2.696, 17.828], [1.692, 9.407, 11.48], [4.956, 6.994, 14.604], [0.738, 8.077, 19.118], [6.328, 7.475, 19.563], [0.789, 1.911, 14.572], [3.111, 5.888, 14.183]]}, "structure_after_r2SCAN": {"cell_angstrom": [10.5, 10.5, 30.0], "elements": "Si O O O O O O Si O Si O O Si O Si Si O O O O O O O Si O Si Si Si O Si O O Si O Si O O O Si Si O O O O O O Si Si O O O O O O Si Si O O O O O Si Si O O O O Si O Si O Si O Hf Hf O Hf Hf Hf O O Hf Hf O O Hf Hf O Hf O O O O O O O Hf O Hf Hf O O O Hf O O O O O O Hf O O Hf O O O Hf O O O Hf O O O Hf O Hf O O O O O O O Hf Hf O Hf Hf O O O O Ba Ba O O Ba O O O O O Ba Ba O Lu O Ba Lu", "tags": "00010101010100010110011010101001110000010110100111100011001011001011111012222121222122121121212221111221221122111111122222211221112121211221211111111111111111111", "positions_angstrom": [[4.192, 7.309, 6.493], [10.113, 2.678, 7.169], [5.676, 0.878, 5.371], [4.293, 4.75, 12.358], [7.445, 2.252, 6.877], [7.97, 9.198, 16.939], [2.158, 2.069, 6.648], [5.704, 9.826, 11.079], [2.629, 6.923, 6.266], [9.714, 6.202, 14.185], [1.363, 6.406, 8.594], [0.647, 3.245, 17.007], [7.486, 5.762, 8.828], [6.693, 7.176, 8.715], [5.198, 10.013, 6.19], [8.126, 1.837, 12.408], [8.448, 8.192, 6.627], [7.763, 5.411, 10.412], [0.502, 7.338, 10.885], [10.499, 6.681, 6.226], [5.989, 3.708, 5.504], [3.243, 2.796, 10.962], [2.306, 5.322, 10.647], [3.377, 1.341, 7.444], [0.141, 8.779, 16.508], [1.363, 6.176, 6.966], [9.471, 9.859, 16.951], [5.959, 2.256, 6.254], [4.982, 8.649, 10.244], [1.162, 3.162, 7.33], [6.44, 9.789, 7.212], [8.374, 3.277, 11.66], [0.912, 6.032, 10.12], [8.595, 0.629, 11.41], [8.837, 1.728, 7.474], [5.156, 6.067, 6.134], [8.263, 9.516, 9.03], [6.666, 4.734, 7.874], [5.213, 7.354, 9.332], [9.021, 4.717, 11.288], [4.788, 8.552, 5.587], [4.066, 2.212, 13.42], [4.85, 6.077, 10.239], [4.737, 2.256, 7.354], [6.513, 1.593, 12.86], [1.644, 3.34, 8.885], [6.424, 5.077, 6.28], [5.029, 0.924, 13.135], [4.994, 10.428, 14.429], [1.413, 6.516, 18.165], [8.877, 1.842, 13.795], [8.926, 6.031, 8.144], [8.643, 1.626, 9.082], [3.774, 10.405, 6.86], [3.351, 3.353, 12.463], [8.01, 0.392, 9.913], [4.245, 7.67, 8.091], [7.83, 5.786, 5.779], [6.682, 9.204, 12.149], [1.404, 4.589, 6.643], [9.329, 5.542, 12.687], [0.894, 8.599, 14.989], [8.938, 6.659, 6.634], [8.978, 0.225, 6.862], [1.358, 9.93, 14.265], [2.813, 1.052, 8.941], [10.309, 4.803, 10.343], [2.084, 2.149, 9.971], [1.058, 1.386, 10.891], [3.628, 5.89, 11.303], [6.39, 0.421, 10.081], [8.029, 9.513, 7.42], [0.848, 1.554, 19.938], [9.277, 1.74, 24.084], [4.029, 9.573, 22.983], [0.53, 8.134, 24.508], [5.778, 1.738, 24.085], [1.446, 5.086, 16.795], [9.277, 6.989, 24.083], [4.116, 9.678, 20.891], [2.279, 8.456, 22.691], [7.527, 9.576, 22.987], [2.278, 6.986, 24.08], [3.961, 4.656, 20.902], [0.524, 5.693, 24.45], [0.528, 4.322, 22.982], [9.393, 5.831, 20.406], [7.523, 5.696, 24.457], [2.346, 0.246, 20.399], [0.652, 6.898, 20.64], [7.529, 2.888, 24.51], [0.469, 9.724, 20.9], [5.778, 3.208, 22.695], [9.582, 9.954, 18.638], [7.529, 8.137, 24.511], [4.027, 8.134, 24.509], [7.526, 4.326, 22.985], [5.844, 10.153, 18.721], [4.266, 8.753, 18.601], [5.564, 0.698, 20.407], [7.659, 10.048, 20.676], [2.278, 3.206, 22.69], [4.026, 2.885, 24.509], [4.12, 8.791, 15.456], [7.523, 0.446, 24.459], [9.266, 0.486, 22.5], [-0.089, 7.705, 14.028], [4.993, 7.818, 17.019], [0.53, 2.884, 24.508], [2.273, 0.482, 22.498], [7.441, 3.583, 18.887], [2.31, 9.35, 19.018], [3.716, 9.956, 16.991], [0.274, 3.224, 18.963], [9.621, 0.751, 16.28], [3.734, 6.941, 19.703], [3.789, 1.486, 19.832], [0.528, 9.572, 22.982], [9.276, 8.46, 22.695], [5.773, 0.485, 22.499], [0.524, 0.443, 24.452], [4.028, 4.323, 22.982], [2.274, 5.732, 22.498], [5.836, 4.902, 18.708], [8.89, 7.459, 19.351], [5.778, 6.986, 24.084], [5.772, 5.735, 22.497], [7.521, 8.882, 18.933], [6.379, 2.368, 19.988], [0.426, 4.365, 20.788], [4.028, 0.443, 24.455], [8.28, 6.317, 14.862], [5.779, 8.459, 22.696], [8.97, 2.176, 19.348], [9.265, 5.736, 22.498], [5.484, 5.898, 20.332], [9.512, 0.578, 20.385], [9.277, 3.21, 22.695], [2.278, 1.736, 24.082], [2.249, 5.666, 20.175], [4.027, 5.692, 24.454], [9.279, 4.68, 18.722], [7.51, 4.916, 20.782], [2.137, 4.18, 18.779], [7.234, 1.123, 15.574], [6.265, 5.766, 16.248], [3.299, 7.126, 12.252], [6.827, 3.09, 17.112], [6.672, 6.881, 12.672], [3.205, 4.856, 16.037], [4.468, 0.125, 11.835], [2.14, 3.939, 13.324], [0.421, 5.45, 15.039], [2.282, 7.744, 15.291], [4.156, 2.823, 17.713], [1.636, 9.439, 11.462], [4.798, 7.05, 14.532], [0.531, 8.224, 18.997], [6.128, 7.68, 19.569], [0.731, 1.968, 14.524], [2.953, 5.94, 14.102]]}, "run_times": ["melt and quench of 2 cells with the learned potential PET-MAD, 64 runs (161 atoms): 1,954 to 5,116 s each on 4 vCPUs (AMD EPYC, Intel Xeon).", "r²SCAN relaxation, 128 runs (161 atoms): 110 to 1,022 s each on 16 vCPUs (AMD EPYC, Intel Xeon).", "HSE06 single point, 4 runs (161 atoms): 421 to 685 s each on 16 vCPUs (AMD EPYC, Intel Xeon)."]}